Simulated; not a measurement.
{"formula": "CaAg(CO3)2", "space_group": "C2/c", "property": "band gap and magnetic moments under pressure", "method": {"name": "r²SCAN, from cells of slightly less and more volume with the shape and atoms relaxed, at 0 K", "program": "dft", "known_error": "In our tests of r²SCAN on nine mostly stiff crystals without moments, the gap's dE/d ln V was on average 1.0 eV from the measured one and its dE/dP 7 meV per GPa, though a soft crystal's error per GPa can be many times that, and those tests say nothing of a magnet's slopes."}, "notes": ["The remaining notes are on the crystal's structure and ground state.", "r²SCAN can choose the wrong magnetic order, or give one to a crystal that really has none."], "caution": "Some of these results are doubtful; see the notes after them.", "values": {"gap_slope_with_pressure_meV_per_GPa": 4.9, "gap_slope_with_log_volume_eV": -0.34, "least_direct_gap_slope_with_log_volume_eV": -0.34, "log_moment_slope_with_log_volume": 0.66, "hydrostatic_bulk_modulus_GPa": 69.0}, "structure": {"cell": {"a": 7.992, "b": 10.203, "c": 6.332, "beta": 107.69}, "sites": [["Ag", "4e", 0, 0.1122, 0.25], ["Ca", "4e", 0, 0.5944, 0.25], ["C", "8f", 0.2464, 0.1504, 0.7335], ["O", "8f", 0.1263, 0.4089, 0.1277], ["O", "8f", 0.1287, 0.0783, 0.5974], ["O", "8f", 0.2335, 0.2751, 0.7286]], "relaxed_in": "r²SCAN", "starting_structure": "a calculated one from the Alexandria database"}, "ground_state": {"method": "r²SCAN", "program": "dft", "energy_above_hull_meV_per_atom": 35, "band_gap_eV": 0.31, "magnetic_order": "antiferromagnetic"}, "notes_on_the_results": {"notes": ["With 1% less and more volume (steps of 0.01 in ln V), and the shape and atoms relaxed, in the same magnetic order, the pressure changes by +0.71 and −0.67 GPa, which is a bulk modulus of 69.0 GPa. Each 1% of volume changes a by 0.42%, b by 0.24% and c by 0.53%, and the angles too.", "The r²SCAN gap changes by +4 meV when squeezed and by −3 meV when stretched, so dE/d ln V is −0.34 eV and dE/dP is 4.9 meV per GPa.", "The gap stays direct, so the least direct gap has nearly the same slope.", "The integral of the spin density's size, which is 0.08 μB per atom, changes by −0.62% when squeezed and by +0.69% when stretched, so d ln m/d ln V is 0.66.", "Its elastic constants didn't settle whether the structure is mechanically stable, and these results are for it with its symmetry kept.", "A slope of under 1 eV in the volume is within the method's error, so even its sign is unsure.", "The remaining notes are on the crystal's structure and ground state.", "Without a U, the gap in r²SCAN of a compound with moments on an open d shell can be several times too narrow."]}, "run_times": {"this_property": ["r²SCAN relaxation in a fixed cell, 7 runs (40 atoms, 90 k-points, spin-polarised): from 42 s (4 steps) to 79 s (5 steps) on 16 vCPUs (AMD EPYC), summing to 7.5 min.", "r²SCAN single point with band energies, 3 runs (40 atoms, 90 k-points, bands at 29 k-points, spin-polarised): 36 to 44 s each on 16 vCPUs (AMD EPYC), summing to 2.0 min.", "Together these used 2.5 vCPU-hours."]}}